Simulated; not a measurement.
{"formula": "LiH3As2O7", "space_group": "C2/m", "property": "Seebeck coefficient against doping and temperature", "of": {"carriers": "holes"}, "method": {"name": "Boltzmann equation at a constant relaxation time, on r²SCAN's bands with spin–orbit coupling", "program": "The DFT code and BoltzTraP2 26.3.1", "known_error": "In our only tests with gaps over 1 eV in r²SCAN, on three oxides and TiCoSb, whose gaps reach 2.2 eV, it fell short of all 14 measured coefficients, typically by a third."}, "notes": ["BoltzTraP2 interpolated the bands from 107 k-points that symmetry leaves distinct, and misses further points near the edges by about 2 meV.", "Each mass is that of one parabolic band with as many holes and the same conductivity or Seebeck coefficient.", "The values without an axis are for grains of all orientations side by side. In so low a symmetry the axes are the conductivity's principal ones, which are found anew at each doping and temperature.", "While one sign of carrier conducts, the coefficient depends on how the relaxation time changes with energy, and not on its length. The second set of values has scattering in proportion to the density of states, which in doped crystals missed measurements by more, nearly always falling short, and sometimes had the wrong sign.", "Doping only moves the Fermi level in the static crystal's bands, which is crude at 10²¹ per cm³. Phonon drag and polarons are left out, and whether the crystal can be so doped or so heated isn't calculated.", "The remaining notes are on the crystal's structure and ground state.", "The gap in r²SCAN is typically 20 to 30% too narrow, by our tests."], "caution": "Some of these results are doubtful; see the notes after them.", "values": {"net_doping_per_cm3": [1e+18, 1e+19, 1e+20, 1e+21], "seebeck_coefficient_microvolt_per_K": {"300 K": [782, 583, 385, 188], "600 K": [864, 665, 467, 272], "900 K": [906, 708, 510, 312]}, "seebeck_coefficient_with_scattering_by_density_of_states_microvolt_per_K": {"300 K": [752, 554, 356, 172], "600 K": [851, 653, 455, 262], "900 K": [896, 698, 500, 303]}, "seebeck_coefficient_by_axis_microvolt_per_K": {"best conducting": {"300 K": [776, 578, 379, 179], "600 K": [848, 650, 451, 256], "900 K": [890, 692, 494, 297]}, "second": {"300 K": [796, 597, 400, 207], "600 K": [870, 671, 473, 276], "900 K": [901, 703, 505, 306]}, "third": {"300 K": [771, 573, 375, 186], "600 K": [912, 714, 516, 325], "900 K": [962, 764, 566, 369]}}, "conductivity_over_relaxation_time_1e18_per_ohm_m_s": {"300 K": [0.0013, 0.013, 0.13, 1.1], "600 K": [0.00085, 0.0085, 0.085, 0.81], "900 K": [0.00074, 0.0074, 0.073, 0.72]}, "conductivity_over_relaxation_time_by_axis_1e18_per_ohm_m_s": {"best conducting": {"300 K": [0.0023, 0.023, 0.22, 1.9], "600 K": [0.0013, 0.013, 0.13, 1.3], "900 K": [0.0011, 0.011, 0.11, 1.0]}, "second": {"300 K": [0.0012, 0.012, 0.12, 1.1], "600 K": [0.00088, 0.0088, 0.088, 0.85], "900 K": [0.00076, 0.0076, 0.076, 0.75]}, "third": {"300 K": [0.00043, 0.0043, 0.042, 0.34], "600 K": [0.00033, 0.0033, 0.033, 0.32], "900 K": [0.00037, 0.0037, 0.037, 0.37]}}, "fermi_level_below_the_valence_band_top_eV": {"300 K": [-0.19, -0.13, -0.07, -0.01], "600 K": [-0.43, -0.31, -0.19, -0.07], "900 K": [-0.68, -0.5, -0.32, -0.14]}, "conductivity_mass_in_electron_masses": {"300 K": [22, 22, 22, 25], "600 K": [33, 33, 33, 35], "900 K": [38, 38, 38, 39]}, "seebeck_mass_in_electron_masses": {"300 K": [9.3, 9.3, 9.3, 8.7], "600 K": [8.8, 8.8, 8.8, 8.8], "900 K": [8.1, 8.1, 8.1, 8.1]}, "highest_power_factor_over_relaxation_time_1e10_W_per_m_K2_s": {"300 K": 4.0, "600 K": 6.0, "900 K": 7.0}, "doping_at_that_power_factor_per_cm3": {"300 K": 1e+21, "600 K": 1e+21, "900 K": 1e+21}, "seebeck_coefficient_at_that_power_factor_microvolt_per_K": {"300 K": 192, "600 K": 272, "900 K": 312}, "gap_of_these_bands_eV": 4.43}, "structure": {"cell": {"a": 11.465, "b": 9.175, "c": 5.62, "beta": 115.52}, "sites": [["Li", "4g", 0, 0.1512, 0], ["H", "4i", 0.3121, 0, 0.6743], ["H", "8j", 0.1309, 0.1522, 0.5058], ["As", "4h", 0, 0.3472, 0.5], ["As", "4i", 0.2707, 0, 0.0443], ["O", "4i", 0.1336, 0, 0.0674], ["O", "4i", 0.2325, 0, 0.7106], ["O", "4i", 0.4233, 0, 0.5902], ["O", "8j", 0.0747, 0.2197, 0.3709], ["O", "8j", 0.1368, 0.346, 0.8389]], "relaxed_in": "r²SCAN", "starting_structure": "a measured one from the Crystallography Open Database"}, "ground_state": {"method": "r²SCAN", "program": "dft", "energy_above_hull_meV_per_atom": 0, "magnetic_order": "none"}, "notes_on_the_results": {"notes": ["The holes are so heavy that they may hop rather than move in bands, which the calculation assumes.", "The bands have a gap of 4.43 eV, against a gap of 4.43 eV without spin–orbit coupling.", "Within 0.3 eV of their top, the valence bands have maxima at the zone-boundary point k = (0, 0, 0.5) (one valley), at the zone-boundary point k = (0, 0, 0.5) (one valley, 0.08 eV lower), at the zone-boundary point k = (1, 0, −0.5) (one valley, 0.16 eV lower), at the zone-boundary point k = (1, 0, 0) (one valley, 0.20 eV lower) and further off at other points. Here k is in the reciprocal axes of the conventional cell. Valleys with a barrier of under 15 meV between them count as one.", "The highest power factor is sought among the dopings of 10¹⁷ to 10²¹ per cm³ that give the coefficient the carriers' own sign, and leave the Fermi level within 0.5 eV of the gap. At 600 and 900 K it is still rising at one of those limits."]}, "run_times": {"this_property": ["r²SCAN+SOC single point with band energies, 3 runs (26 atoms, 36 k-points): from 22 s (bands at 12 k-points) to 77 s (bands at 91 k-points) on 16 vCPUs (Intel Xeon), summing to 2.4 min.", "BoltzTraP2, band interpolation and Boltzmann transport (26 atoms, 14 bands, 107 irreducible k-points): 4 s on 4 vCPUs (AMD EPYC).", "BoltzTraP2, band interpolation and search for valleys (26 atoms, 14 bands, 107 irreducible k-points): 2 s on 4 vCPUs (AMD EPYC).", "Together these used 39 vCPU-minutes."]}}